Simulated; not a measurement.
{"formula": "Y5Rh4Sn", "space_group": "P4/mmm", "property": "orbital make-up of the electronic states", "method": {"name": "r²SCAN, with Löwdin's projections of the states", "program": "our DFT code", "known_error": "In our tests on 61 crystals, our DFT code and VASP agreed within 0.05 eV on a centre and 1 point on a share nine times in ten, but another choice of orbitals often changes a share by 10 to 60% of itself, and typically moves a centre by 0.1 eV, or by 0.3 for an early metal's d and 0.7 for a metal's p."}, "notes": ["Our DFT code projects the states on free atoms' orbitals, made orthogonal by Löwdin's method, and our own script averages over energy, so counts and shares are approximate.", "A shell's centre is the mean energy of the middle 80% of its filled states, over all its element's atoms, and its marks are the means around their 10% and 90% points. Its count includes its share of the bonds, so a formally empty shell has one too.", "Energies are from the Fermi level, and states are counted down to −12 eV, or −17 for Y 4d, Sn 5s and Sn 5p. A shell may have gaps between its marks, so its centre is a mean and needn't be a level. Weight in a distant band can pull a mark far out, and the centre too.", "Densities of states are of both spins, and are converged to about 5%, except beside narrow peaks and in dips. Those at the Fermi level are averaged over about 0.1 eV, so beside a steep edge they take in its tail.", "The rest of the states lies in shells that aren't named, such as most elements' outer s, or in no orbital, as between the atoms. Most metals' empty p shells aren't projected on, so their neighbours' counts and shares take in part of that weight.", "The d shell of Y is wide enough to take in part of the neighbours' states, so its weight in the filled states and at the Fermi level can be too high.", "These states are calculated without spin–orbit coupling, which would split Sn 5p."], "values": {"filled_shells": {"Y 4d": {"electrons_per_atom": 2.0, "centre_eV": -2.5, "lower_mark_eV": -3.9, "upper_mark_eV": -0.7}, "Rh 4d": {"electrons_per_atom": 8.4, "centre_eV": -2.51, "lower_mark_eV": -3.5, "upper_mark_eV": -1.5}, "Sn 5s": {"electrons_per_atom": 1.4, "centre_eV": -7.41, "lower_mark_eV": -9.1, "upper_mark_eV": -3.5}, "Sn 5p": {"electrons_per_atom": 2.8, "centre_eV": -2.49, "lower_mark_eV": -5.4, "upper_mark_eV": -0.7}}, "states_at_the_fermi_level_per_eV_per_atom": 0.37, "mean_states_per_eV_per_atom_in_ranges_from_the_fermi_level": {"−1.5 to 0 eV": 0.49, "−0.3 to 0 eV": 0.34, "0 to 0.3 eV": 0.48, "0 to 1.5 eV": 0.69}, "shares_at_the_fermi_level_percent": {"Y 4d": 45, "Rh 4d": 31, "Sn 5p": 8, "Sn 5s": 1, "the rest": 15}, "states_at_the_fermi_level_per_eV_per_atom_of_its_element": {"Y 4d": 0.33, "Rh 4d": 0.29, "Sn 5s": 0.044, "Sn 5p": 0.31}}, "structure": {"cell": {"a": 3.382, "c": 18.66}, "sites": [["Y", "1a", 0, 0, 0], ["Y", "2g", 0, 0, 0.1865], ["Y", "2g", 0, 0, 0.3724], ["Rh", "2h", 0.5, 0.5, 0.093], ["Rh", "2h", 0.5, 0.5, 0.281], ["Sn", "1d", 0.5, 0.5, 0.5]], "relaxed_in": "r²SCAN", "starting_structure": "a calculated one from the Alexandria database"}, "ground_state": {"method": "r²SCAN", "program": "our DFT code", "energy_above_hull_meV_per_atom": 43, "magnetic_order": "none"}, "notes_on_the_results": {"notes": ["Within 1.5 eV of the Fermi level the density of states, per eV and atom and averaged over about 0.1 eV, is highest (0.95) at +1.45 eV. Within 1.5 eV of the Fermi level it is lowest (0.34) at −0.20 eV."]}, "run_times": {"this_property": ["Our DFT code, r²SCAN single point with density of states (10 atoms, 363 k-points, 1,444-point k-mesh for the density of states): 21 s on 16 vCPUs (AMD EPYC)."]}}